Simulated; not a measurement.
{"formula": "CaThBr6", "space_group": "Pmma", "property": "phonon spectrum", "method": {"name": "harmonic phonons by finite displacements in r²SCAN+rVV10", "program": "Our DFT code for the forces and phonopy 4.13 for the interpolation, with our own scripts for the force constants and sums", "known_error": "In our tests of r²SCAN, 11 of 136 crystals with a measured structure had an imaginary mode, and in 7 crystals whose lowest mode was at 20i to 73i cm⁻¹, VASP's lay within 9 cm⁻¹ of it."}, "notes": ["The force constants are from frozen waves at 8 distinct wavevectors, on a superlattice that is at least 8 Å across.", "The LO–TO splitting is from Born charges and ε∞ found by perturbation theory in our DFT code with r²SCAN.", "The optical frequencies at Γ are without the shift of the longitudinal modes.", "The zone's boundary is listed only where a wave doubles the cell.", "The dispersion's lines are in the reciprocal axes of the conventional cell, and run from Γ up to the wave that doubles the primitive cell. A point with * is interpolated, which is least sure for the lowest branches, and can make a real mode imaginary. At ζ = 0 the longitudinal modes have their shift for that direction. On a superlattice under 10 Å across, a low mode with * can be off by half or more, as one was in our test of HfVGe.", "A negative frequency is an imaginary one.", "Wavevectors q are in the reciprocal axes of the conventional cell.", "The vibrations are calculated without spin–orbit coupling, which can shift them with such heavy atoms.", "The remaining notes are on the crystal's structure and ground state.", "The gap of a halide in r²SCAN+rVV10 is typically 25 to 35% too narrow, by our tests."], "caution": "Some of these results are doubtful; see the notes after them.", "values": {"has_imaginary_modes": true, "most_imaginary_frequency_cm-1": -19, "most_imaginary_at": "q = (0, 1/2, 1/2)", "highest_frequency_cm-1": 213, "optical_frequencies_at_gamma_cm-1": [29, 32, 36, 53, 61, 66, 68, 73, 74, 74, 82, 83, 84, 90, 94, 96, 100, 101, 103, 110, 119, 119, 122, 123, 123, 125, 126, 132, 135, 136, 137, 143, 144, 148, 150, 157, 160, 165, 168, 175, 176, 182, 182, 183, 206], "highest_longitudinal_frequency_at_gamma_cm-1": 213, "frequencies_at_zone_boundary_cm-1": {"q = (0, 1/2, 1/2)": [-19, 18, 54, 62, 64, 65, 68, 71, 78, 82, 84, 87, 89, 90, 91, 92, 93, 96, 100, 101, 101, 103, 109, 112, 113, 116, 121, 124, 127, 129, 133, 134, 135, 138, 140, 140, 146, 146, 150, 154, 160, 165, 166, 167, 185, 191, 198, 200], "q = (0, 1/2, 0)": [-17, 20, 56, 62, 63, 65, 67, 72, 79, 81, 82, 86, 86, 89, 91, 92, 96, 98, 99, 102, 102, 104, 112, 114, 114, 116, 117, 123, 126, 129, 134, 136, 136, 137, 139, 142, 144, 145, 150, 154, 158, 165, 167, 168, 185, 191, 197, 201], "q = (1/2, 1/2, 1/2)": [-12, -12, 60, 60, 61, 61, 68, 68, 79, 79, 81, 81, 86, 86, 90, 90, 92, 92, 95, 95, 103, 103, 104, 104, 122, 122, 127, 127, 130, 130, 136, 136, 139, 139, 142, 142, 144, 144, 156, 156, 163, 163, 165, 165, 187, 187, 200, 200], "q = (1/2, 1/2, 0)": [-8, -8, 60, 60, 61, 61, 68, 68, 79, 79, 81, 81, 86, 86, 90, 90, 92, 92, 97, 97, 103, 103, 103, 103, 122, 122, 127, 127, 130, 130, 136, 136, 138, 138, 144, 144, 145, 145, 154, 154, 162, 162, 166, 166, 188, 188, 200, 200], "q = (0, 0, 1/2)": [11, 14, 26, 26, 27, 28, 58, 63, 63, 66, 73, 74, 74, 83, 83, 83, 92, 95, 95, 97, 101, 107, 108, 120, 121, 122, 122, 123, 125, 126, 130, 134, 135, 137, 145, 146, 147, 150, 158, 160, 166, 170, 177, 178, 181, 183, 206, 208], "q = (1/2, 0, 1/2)": [27, 27, 30, 30, 40, 40, 56, 56, 61, 61, 77, 77, 86, 86, 91, 91, 91, 91, 96, 96, 101, 101, 109, 109, 120, 120, 123, 123, 127, 127, 138, 138, 139, 139, 141, 141, 158, 158, 163, 163, 166, 166, 180, 180, 186, 186, 202, 202], "q = (1/2, 0, 0)": [28, 28, 30, 30, 40, 40, 54, 54, 61, 61, 77, 77, 84, 84, 91, 91, 91, 91, 96, 96, 103, 103, 110, 110, 120, 120, 123, 123, 127, 127, 137, 137, 138, 138, 142, 142, 158, 158, 163, 163, 165, 165, 182, 182, 192, 192, 197, 197]}, "dispersion_cm-1": {"(ζ, 0, 0)": {"ζ = 0": [0, 0, 0, 29, 32, 36, 53, 61, 66, 68, 73, 74, 74, 83, 84, 85, 94, 96, 96, 100, 101, 110, 110, 119, 119, 122, 123, 125, 126, 127, 132, 135, 136, 137, 143, 148, 150, 157, 160, 165, 168, 174, 176, 182, 182, 183, 203, 206], "ζ = 1/4*": [13, 17, 31, 33, 36, 40, 49, 51, 66, 68, 74, 74, 78, 84, 88, 88, 94, 96, 99, 99, 101, 104, 106, 118, 119, 122, 124, 124, 124, 127, 131, 136, 137, 137, 142, 146, 156, 158, 159, 164, 167, 170, 178, 184, 184, 188, 201, 203], "ζ = 1/2": [28, 28, 30, 30, 40, 40, 54, 54, 61, 61, 77, 77, 84, 84, 91, 91, 91, 91, 96, 96, 103, 103, 110, 110, 120, 120, 123, 123, 127, 127, 137, 137, 138, 138, 142, 142, 158, 158, 163, 163, 165, 165, 182, 182, 192, 192, 197, 197]}, "(0, ζ, 0)": {"ζ = 0": [0, 0, 0, 29, 32, 36, 53, 61, 66, 68, 73, 74, 77, 82, 83, 84, 90, 96, 97, 100, 101, 103, 110, 119, 119, 122, 123, 124, 125, 126, 132, 136, 137, 143, 144, 148, 150, 154, 157, 165, 168, 175, 176, 182, 182, 183, 206, 213], "ζ = 1/4*": [24, 28, 38, 45, 46, 67, 69, 70, 71, 71, 76, 77, 82, 86, 87, 90, 95, 96, 98, 102, 104, 104, 108, 111, 115, 121, 121, 122, 130, 130, 134, 136, 138, 140, 141, 143, 159, 159, 159, 164, 165, 167, 169, 176, 178, 179, 185, 210], "ζ = 1/2": [-17, 20, 56, 62, 63, 65, 67, 72, 79, 81, 82, 86, 86, 89, 91, 92, 96, 98, 99, 102, 102, 104, 112, 114, 114, 116, 117, 123, 126, 129, 134, 136, 136, 137, 139, 142, 144, 145, 150, 154, 158, 165, 167, 168, 185, 191, 197, 201]}, "(0, 0, ζ)": {"ζ = 0": [0, 0, 0, 29, 32, 36, 58, 61, 66, 68, 73, 74, 74, 82, 83, 84, 90, 94, 96, 100, 101, 103, 110, 119, 119, 122, 123, 123, 125, 126, 132, 135, 136, 137, 143, 144, 148, 151, 157, 160, 165, 171, 175, 179, 182, 183, 206, 209], "ζ = 1/4*": [8, 9, 14, 27, 31, 34, 58, 61, 65, 67, 73, 74, 74, 83, 83, 84, 91, 94, 96, 99, 101, 105, 109, 119, 120, 122, 123, 123, 125, 126, 130, 135, 135, 137, 144, 145, 147, 151, 157, 160, 165, 170, 176, 178, 182, 183, 206, 209], "ζ = 1/2": [11, 14, 26, 26, 27, 28, 58, 63, 63, 66, 73, 74, 74, 83, 83, 83, 92, 95, 95, 97, 101, 107, 108, 120, 121, 122, 122, 123, 125, 126, 130, 134, 135, 137, 145, 146, 147, 150, 158, 160, 166, 170, 177, 178, 181, 183, 206, 208]}}, "density_of_states": {"bin_width_cm-1": 20, "percent_of_modes": [2, 4, 6, 12, 17, 12, 18, 11, 10, 6, 2], "percent_imaginary": 0.6}, "mean_frequency_cm-1": null, "zero_point_energy_meV_per_atom": null, "vibrational_entropy_J_per_K_mol_atoms": null, "isochoric_heat_capacity_J_per_K_mol_atoms": null}, "structure": {"cell": {"a": 9.08, "b": 4.211, "c": 12.13}, "sites": [["Ca", "2e", 0.25, 0, 0.2328], ["Th", "2f", 0.25, 0.5, 0.7564], ["Br", "2e", 0.25, 0, 0.587], ["Br", "2f", 0.25, 0.5, 0.0664], ["Br", "4i", 0.0668, 0, 0.8633], ["Br", "4j", 0.0565, 0.5, 0.3478]], "relaxed_in": "r²SCAN+rVV10", "starting_structure": "a calculated one from the Materials Project"}, "ground_state": {"method": "r²SCAN+rVV10", "program": "our DFT code", "energy_above_hull_meV_per_atom": 42, "magnetic_order": "none"}, "notes_on_the_results": {"notes": ["There are imaginary modes at 4 of the 8 wavevectors that were calculated. The lowest calculated mode is 19i cm⁻¹ at q = (0, 1/2, 1/2). It has 56% of its kinetic energy on Th and 44% on Br. Th moves furthest. So the crystal would probably distort at 0 K, unless zero-point motion prevents it. Heat can make such a structure stable, which harmonic phonons can't show.", "The sums over the modes don't count as values, since they need every mode to be real. With every imaginary mode, which is 0.6% of all, taken as a real one of the same size, the sums over the zone give a mean frequency of 114 cm⁻¹, a zero-point energy of 21.2 meV per atom, and at 298 K an entropy of 43.1 and a heat capacity of 24.2 J/(K·mol of atoms)."]}, "run_times": {"this_property": ["Our DFT code, r²SCAN+rVV10 single point (16 atoms, 48 k-points): 23 s on 4 vCPUs (AMD EPYC).", "Our DFT code, r²SCAN+rVV10 single point, 66 runs: from 10 s (16 atoms, 48 k-points) to 31 s (32 atoms, 24 k-points) on 16 vCPUs (AMD EPYC), summing to 24 min.", "Our DFT code, r²SCAN DFPT permittivity and Born charges with their ground state (16 atoms, 40 k-points, further k-points of its own for the field's response): 17 s on 16 vCPUs (AMD EPYC).", "phonopy, phonon spectrum and thermal properties from given force constants (16 atoms): 3 s on 4 vCPUs (AMD EPYC).", "phonopy, phonon density of states from given force constants (16 atoms): 1 s on 4 vCPUs (AMD EPYC).", "phonopy, phonon dispersion from given force constants (16 atoms): 2 s on 4 vCPUs (AMD EPYC).", "Together these used 6.6 vCPU-hours."]}}